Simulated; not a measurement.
{"formula": "BaNiPdO4", "space_group": "Imma", "property": "orbital make-up of the electronic states", "method": {"name": "r²SCAN+U (U = 2.4 eV on Ni), with Löwdin's projections of the states", "program": "our DFT code", "known_error": "In our tests on eleven compounds of Cr to Ni, VASP's U, which acts on other orbitals than our DFT code's, gave the d states 1 to 9 points more of the valence edge, in one made the lowest empty state another band's, and moved the d states' centre up by up to 0.4 eV and the anion's p down by up to 0.6 in the five where those were compared, while another choice of orbitals often changes a share by 10 to 60% of itself."}, "notes": ["Our DFT code projects the states on free atoms' orbitals, made orthogonal by Löwdin's method, and our own script averages over energy, so counts and shares are approximate.", "A shell's centre is the mean energy of the middle 80% of its filled states, over all its element's atoms, and its marks are the means around their 10% and 90% points. Its count includes its share of the bonds, so a formally empty shell has one too.", "What a shell has below the lowest energy that is counted, as in the 2s bands of N, O and F, is left out, so its count can be short.", "Energies are from the valence-band top, and states are counted down to −12 eV, or −17 for Ba 5p. A shell may have gaps between its marks, so its centre is a mean and needn't be a level. Weight in a distant band can pull a mark far out, and the centre too.", "The U lowers the filled states of the shell that it acts on and raises the empty ones, so these figures depend on its size.", "The shares of the highest filled and the lowest empty state are means over any states that are degenerate with them. Those within 0.3 eV can differ, since a flatter band nearby can outweigh that state.", "The rest of the states lies in shells that aren't named, such as most elements' outer s, or in no orbital, as between the atoms. Most metals' empty p shells aren't projected on, so their neighbours' counts and shares take in part of that weight.", "The empty d shell of Ba is projected on for the shares, and not for the counts.", "The d shell of Ba is wide enough to take in part of the neighbours' states, so its weight in the filled states can be too high.", "These states are calculated without spin–orbit coupling, which would split Ba 5p.", "The remaining notes are on the crystal's structure and ground state.", "In our tests on oxides of divalent Mn or Ni, the gap in r²SCAN with a U was mostly too narrow, by up to 1.8 eV.", "r²SCAN+U can choose the wrong magnetic order, or give one to a crystal that really has none."], "caution": "The crystal's structure or ground state is in some doubt; see the notes after the results.", "values": {"filled_shells": {"Ba 5p": {"electrons_per_atom": 5.7, "centre_eV": -11.16, "lower_mark_eV": -11.5, "upper_mark_eV": -8.5}, "Ni 3d": {"electrons_per_atom": 8.2, "centre_eV": -3.32, "lower_mark_eV": -5.5, "upper_mark_eV": -1.6}, "Pd 4d": {"electrons_per_atom": 7.9, "centre_eV": -4.13, "lower_mark_eV": -6.3, "upper_mark_eV": -1.4}, "O 2p": {"electrons_per_atom": 5.1, "centre_eV": -3.17, "lower_mark_eV": -6.0, "upper_mark_eV": -1.0}}, "shares_within_0.3_eV_of_the_valence_band_top_percent": {"O 2p": 71, "Ni 3d": 13, "Pd 4d": 9, "Ba 5d": 3, "the rest": 4}, "shares_within_0.3_eV_of_the_conduction_band_bottom_percent": {"O 2p": 42, "Pd 4d": 42, "Ba 5d": 4, "Ni 3d": 2, "the rest": 10}, "shares_of_the_highest_filled_state_percent": {"O 2p": 73, "Ni 3d": 16, "Pd 4d": 8, "Ba 5d": 1, "the rest": 1}, "shares_of_the_lowest_empty_state_percent": {"Pd 4d": 41, "O 2p": 35, "Ba 5d": 6, "the rest": 19}, "other_spins_edge_below_the_valence_band_top_eV": 0.56, "other_spins_edge_above_the_conduction_band_bottom_eV": 0.05, "top_and_bottom_have_opposite_spins": false}, "structure": {"cell": {"a": 6.267, "b": 6.24, "c": 9.9}, "sites": [["Ba", "4e", 0, 0.25, 0.6343], ["Ni", "4c", 0.25, 0.25, 0.25], ["Pd", "4a", 0, 0, 0], ["O", "8h", 0, 0.0336, 0.2052], ["O", "8i", 0.2035, 0.25, 0.0264]], "relaxed_in": "r²SCAN+U (U = 2.4 eV on Ni)", "starting_structure": "a calculated one from the Alexandria database"}, "ground_state": {"method": "r²SCAN+U", "program": "our DFT code", "energy_above_hull_meV_per_atom": 206, "magnetic_order": "ferromagnetic", "kind_of_order_is_decided_in_this_method": false}, "notes_on_the_results": {"notes": ["The highest energy at which Ba 5p holds most of the states is −10.76 eV, and the next band begins 3.95 eV above that.", "The remaining notes are on the crystal's structure and ground state.", "The magnetic order is undecided, since the lowest states are too close to rank with confidence.", "The gap depends on the order: in r²SCAN+U and on the same k-points, another state, with opposed spins and no net moment, has a gap that is 0.21 eV wider."]}, "run_times": {"this_property": ["Our DFT code, r²SCAN+U single point with density of states, 2 runs (14 atoms, 6×6×6 k-mesh, 11×11×11 k-mesh for the density of states, spin-polarised): 57 to 66 s each on 16 vCPUs (AMD EPYC).", "Of these, the runs added for the analysis of the shells (methods run: r²SCAN+U) used 15 vCPU-minutes.", "Of these, the runs added for the analysis of the band edges (methods run: r²SCAN+U) used 18 vCPU-minutes.", "A calculation may also rest on runs that weren't added for it."]}}